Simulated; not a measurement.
{"formula": "BaCo2N2", "space_group": "I4/mcm", "property": "magnetocrystalline anisotropy and orbital moments", "method": {"name": "r²SCAN with spin–orbit coupling, in the projected form, by second variation, summed by tetrahedra, without the spins' canting", "program": "dft", "known_error": "On 20 ferromagnetic metals in our tests, given their measured structures and orders, it had the measured easy direction for 16 and the anisotropy constant within a factor of two for 10, but another order can reverse its sign. r²SCAN has no unique form for spins that can tilt. On 60 random magnets with small cells, in the DFT code but with smearing, older PAW data and coarser k-meshes, the spin–orbit part in its multicollinear form, which we trust less, differed from the projected form's by a median of 21%, and had the other sign for 6."}, "notes": ["The anisotropy is for 0 K, and includes the dipolar energy. We haven't tested the orbital moments against measurements.", "The remaining notes are on the crystal's structure and ground state.", "r²SCAN puts the magnetic metals Cr, Fe and Co too low in energy beside many of their compounds, so this crystal's energy above the hull may be too high."], "caution": "The crystal's structure or ground state is in some doubt; see the notes after the results.", "structure": {"cell": {"a": 6.039, "c": 9.005}, "sites": [["Ba", "4a", 0, 0, 0.25], ["Co", "8h", 0.132, 0.632, 0], ["N", "8h", 0.3361, 0.8361, 0]], "relaxed_in": "r²SCAN", "starting_structure": "a calculated one from the Materials Project"}, "values": {"anisotropy_constant_MJ_per_m3": 0.062, "anisotropy_energy_meV_per_magnetic_atom": 0.016, "easy_axis": "b", "hard_axis": "a", "direction_is_clear_of_the_k_point_error": true, "orbital_moments_μB": {"spins along b": {"Co": 0.029}, "spins along c": {"Co": 0.02}}}, "ground_state": {"method": "r²SCAN", "program": "dft", "energy_above_hull_meV_per_atom": 36, "magnetic_order": "antiferromagnetic", "kind_of_order_is_decided_in_this_method": false}, "notes_on_the_results": {"notes": ["In the calculated order, spins are opposed in all of the Co–Co pairs at 2.26 Å. The real crystal's pattern can be another.", "Spin–orbit coupling is added to the collinear state by second variation. In r²SCAN the spin moments within atomic spheres are Co ±0.60 μB.", "The easiest direction is b. Spins along c cost 0.0159 meV per magnetic atom more, and along a, the hardest, 0.0581. The barrier between the first two is K = 0.062 MJ/m³, to within about 0.027 from the k-points and how they are summed. The order has less symmetry than the crystal, and these directions are for one of its domains.", "In meV per magnetic atom, the energy along c less that along b is made of +0.0183 from spin–orbit coupling in second variation with smearing, −0.0022 from removing the smearing and −0.0002 from the dipolar fields between the atoms (without a sample's shape). Half the change in each element's spin–orbit energy is Ba +0.0007, Co +0.0184, N −0.0013. That splits what two elements cause together equally between them, and would add up to the first part if second order were exact.", "Orbital moments are means over a site's atoms, projected on orthogonalised (Löwdin) atomic orbitals, in second variation, and positive where parallel to the atom's spin.", "The dipolar part is summed over the spin density of the run without spin–orbit coupling. It leaves out each atom's field on itself, taking an atom to be all the points that lie nearest to it. With touching spheres as the atoms, it would be −0.0003 meV per magnetic atom, in place of −0.0002.", "In its projected form, r²SCAN sees the spin density only along the direction that is being tested, so a tilt of the spins away from that direction has no exchange field. Symmetry lets the spins cant when they lie along some of these directions. The projected form leaves out the energy of that canting, which can exceed the whole anisotropy, and reverse its sign.", "The finest k-mesh has 5,832 points. The directions' energies are summed on it by tetrahedra, which have no smearing but converge more slowly with the k-mesh. The density, the spin and orbital moments and the elements' shares have a Gaussian smearing of 0.1 eV. The PAW data and the cutoff, of 561 eV, are the defaults of the DFT code.", "The remaining notes are on the crystal's structure and ground state.", "The magnetic order is undecided, since the lowest states are too close to rank with confidence. DFT often gives a metal weak moments that the real one lacks, so this one's may not be real.", "In its magnetic order, a distortion strains the crystal by up to 0.6% and shifts atoms by up to 0.04 Å, which is averaged out in the structure that is given.", "Without a U, r²SCAN may turn an insulating nitride with moments into a metal: in our tests HSE06 opened a gap of over 0.3 eV in 12 of 40 such metals."]}, "run_times": {"this_property": ["r²SCAN single point (10 atoms, 6×6×6 k-mesh, spin-polarised): 79 s on 4 vCPUs (Intel Xeon).", "NumPy and SciPy, dipolar sum over the spin density: 10 s on 4 vCPUs (Intel Xeon).", "r²SCAN single point with force-theorem magnetic anisotropy, continued from the converged state, 2 runs (10 atoms, 6×6×6 k-mesh, spin-polarised): 11 min (12×12×12 k-mesh for the non-self-consistent bands) and 24 min (18×18×18 k-mesh for the non-self-consistent bands) on 4 vCPUs (Intel Xeon).", "Together these used 2.4 vCPU-hours."]}}